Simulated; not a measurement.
{"formula": "Cs3ZnH5", "space_group": "I4/mcm", "property": "point defect", "of": {"defect": "Cu on Zn's site"}, "method": {"name": "DD-RSH-CAM supercell at one k-point, with the atoms held where r²SCAN left them after a search in PBEsol, and corrected for its size", "program": "VASP 6.6.1, with our DFT code for the band gap and the permittivities, and pydefect 0.10.1 for the correction", "known_error": "Only four levels of V to Ni in semiconductors were checked, which were 0.5 eV from measured ones on average and up to 1.2."}, "notes": ["Charges from +3 to −3 were calculated, in a supercell of 72 atoms whose images lie 11.7 Å apart. There, at one mean-value k-point, away from Γ, VASP relaxed 24 defect structures with PBEsol, and then, with r²SCAN, the best at each charge that the defect held. A relaxation stops, often at its first step in the second functional, once it is predicted to gain under 4 meV more in the first or 8 meV in the second, and that gain is counted. One that runs out of steps may have up to 50 meV left. The size correction (after Kumagai and Oba) uses a static permittivity of 8.0 to 8.6 by axis.", "The remaining notes are on the crystal's structure and ground state.", "The gap in r²SCAN is typically 20 to 30% too narrow, by our tests."], "caution": "Some of these results are doubtful; see the notes after them.", "structure": {"cell": {"a": 8.246, "c": 12.206}, "sites": [["Cs", "4a", 0, 0, 0.25], ["Cs", "8h", 0.1781, 0.6781, 0], ["Zn", "4b", 0, 0.5, 0.25], ["H", "4c", 0, 0, 0], ["H", "16l", 0.1149, 0.6149, 0.3297]], "relaxed_in": "r²SCAN", "starting_structure": "a calculated one from the Materials Project"}, "values": {"stable_charges": null, "transition_levels": null}, "ground_state": {"method": "r²SCAN", "program": "our DFT code", "energy_above_hull_meV_per_atom": 0, "magnetic_order": "none"}, "notes_on_the_results": {"notes": ["VASP then ran DD-RSH-CAM on five of the defect's structures and on the perfect cell, with the atoms held. Those are the states that were stable in r²SCAN or might become so, with any other spin that lay lowest in PBEsol but that neither of the two could hold, and the hybrid hasn't tested any other charge. The valence-band top is the perfect cell's highest level, moved by r²SCAN's step from its k-point to the true top, and the gap of 5.1 eV is DD-RSH-CAM's by our DFT code. DD-RSH-CAM's share of exact exchange falls from 100% at short range to 32% at long range, which is the inverse of the crystal's electronic permittivity, and is half way between at 0.4 Å.", "Its levels in DD-RSH-CAM aren't settled, since not every run finished soundly.", "Counting from the valence-band top, the study from r²SCAN's energies, in HSE06's gap of 3.7 eV, has (+1/0) at 1.38 eV; (0/−1) at 1.46 eV. That puts (+1/0) 2.32 eV and (0/−1) 2.24 eV below HSE06's conduction-band bottom.", "These further numbers aren't settled. By DD-RSH-CAM's own states, at +3, +1, 0 and −1, (+1/0) lies 1.94 eV above the valence-band top, and (0/−1) lies 2.32 eV below the conduction-band bottom."]}, "run_times": {"this_property": ["Our DFT code, r²SCAN DFPT permittivity and Born charges with their ground state (18 atoms, 3×3×3 k-mesh, further k-points of its own for the field's response): 13 s on 16 vCPUs (AMD EPYC).", "Our DFT code, RPA@r²SCAN dielectric matrix at one q-point with its ground state (18 atoms, 1 k-point, 1,731 empty bands, 150 eV screening cutoff): 29 s on 16 vCPUs (AMD EPYC).", "Our DFT code, DD-RSH-CAM single point (18 atoms, 16 k-points): 35 s on 16 vCPUs (AMD EPYC).", "Our DFT code, r²SCAN single point (18 atoms, 3×3×3 k-mesh): 7 s on 4 vCPUs (AMD EPYC).", "Our DFT code, HSE06 single point (18 atoms, 16 k-points): 36 s on 16 vCPUs (AMD EPYC).", "Our DFT code, r²SCAN single point with band energies (18 atoms, 75 k-points, bands at 4 k-points): 10 s on 4 vCPUs (AMD EPYC).", "Our DFT code, r²SCAN DFPT Γ-point phonons, permittivity and Born charges with their ground state (18 atoms, 3×3×3 k-mesh, further k-points of its own for the field's response): 28 s on 16 vCPUs (AMD EPYC).", "pydefect, finite-size charge corrections, 28 runs: 2 to 3 s each on 4 vCPUs, summing to 65 s.", "Its runs, timed or not, include those on the perfect crystal, and the semilocal search for the defect's structures."]}}